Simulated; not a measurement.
{"material": "amorphous SiO₂/largely crystalline HfO₂ with an oxide layer of 75% Ga and 25% Pr", "family": "dipole layers between amorphous silica and largely crystalline hafnia", "design": {"dopant": "Ga", "codopant": "Pr", "share": 25}, "added_cations_1e14_per_cm2": {"Ga": 5.44, "Pr": 1.81}, "method": "Learned potentials made this structure. NEP89 quenched the two films, and PET-MAD relaxed them, and then, with every mass set to 25 u, melted the middle of the stack at 5000 K, held it at 3200 K for 4.5 ps, cooled it to 1400 K in 9 ps and then to 100 K, and relaxed it. r²SCAN in our DFT code at 500 eV (PAW, Γ point, dipole correction) then relaxed it for up to 12 steps, towards 0.12 eV/Å. Atoms tagged 0 stayed where the potentials put them, and those tagged 2 moved as one body. The undoped stacks' and crystalline oxides' values were calculated beforehand in our DFT code, with the same PAW files. A threshold shift is the vacuum step of a blank, which is the same stack with a layer of HfO₂, less this stack's. The learned potential is poor for open 4f shells, so it melted La in place of Pr, and only the DFT relaxation tells the two apart. There Pr is trivalent, with its 4f electrons held in the core, so their levels are left out of the gap.", "check_against_measurements": "This method missed its check: for six elements, differences between mean shifts were 0.32 V off, where 0.25 was allowed and predicting no change gives 0.44. That supports a large change's direction, and not its size. The other quantities are unchecked. No measured shift was compared for Ga. No measured shift was compared for Pr.", "limits": "There is no silicon channel, gate metal or fixed charge, and the layer was put at the interface by hand. The potentials have no explicit long-range electrostatics. PET-MAD's energies favour large dipoles more than r²SCAN's do, so it probably exaggerates differences between layers. The slab's free faces can set its gap. The melt's height is fixed by an assumed volume for each oxide, which the added thickness mostly repeats.", "note": "This is one small glass. Its step scatters from glass to glass by 0.6 to 1.2 V, depending on the layer, so only the mean of many is a prediction. A state's shares are as our DFT code divides it among the atoms, and another division would give other shares.", "caution": "Some of these results are doubtful; see the notes after them.", "zero_of_the_shifts": "The blank only adds HfO₂ to HfO₂, which should shift nothing, yet its vacuum step lies 0.26 ± 0.05 V from that of the stack with no layer, for an unknown cause. So the zero of these shifts is unsure by about that much, and those from the blank were mostly more negative than the measured ones. This layer's mean shift is negative from the blank and positive from the stack with no layer, so the calculation doesn't show which way it moves a threshold.", "threshold_shift_of_all_cells_V": {"mean": -0.034, "standard_error": 0.068, "cells": 127, "mean_from_the_stack_with_no_layer": 0.227}, "r2SCAN": {"vacuum_step_hafnia_less_silica_eV": -2.213, "slab_gap_eV": 3.963, "highest_filled_state_shares": {"Si": 0.02, "O": 0.94, "Hf": 0.0, "Pr": 0.02, "Ga": 0.02}, "lowest_empty_state_shares": {"Si": 0.0, "O": 0.41, "Hf": 0.56, "Pr": 0.0, "Ga": 0.02}, "threshold_shift_V": 0.281, "largest_force_left_eV_per_angstrom": 0.071, "dopants": {"Ga": {"effective_coordination_number": 4.15, "oxygen_bond_angstrom": 1.876, "share_of_its_oxygens_on_Si": 0.55, "share_of_its_oxygens_on_Hf": 0.5}, "Pr": {"effective_coordination_number": 3.89, "oxygen_bond_angstrom": 2.322, "share_of_its_oxygens_on_Si": 0.75, "share_of_its_oxygens_on_Hf": 0.12}}, "Si_O_Si_bridges": 39, "oxygens_on_one_Si": 18, "O_O_bonds": 0}, "structure_from_the_learned_potentials": {"cell_angstrom": [10.5, 10.5, 29.0], "elements": "Si O O O O Si Si O O O Si O Si O O Si Si O Si Si O O O O O O O Si O O Si O O O O O O O Si O Si Si O O Si O Si O O O O Si O O O O Si O O O Si O O Si O O Si O O Si Si Si O Hf Hf O O O O O O O O Hf O Hf O O O O O Hf O Hf O Hf O O O O O Hf Hf O O Hf Hf O O O O O Hf Hf O O O O Hf Hf O O O O Hf Hf O O O O Hf Hf O O Hf Hf O Hf Hf O O O Hf O Pr Pr O Ga Ga O Ga O O O O O Ga O O O Ga O Ga O", "tags": "00000101101101110010101010110010110000110110010101101101111000011010010022122212111111222121212112212111221211122211112212211211122222211221221111111111111111111111", "positions_angstrom": [[2.89, 8.423, 5.866], [7.888, 6.806, 6.214], [8.286, 2.009, 7.192], [9.665, 8.575, 5.718], [4.387, 8.602, 5.291], [0.026, 3.365, 16.326], [6.776, 9.222, 8.747], [4.097, 3.189, 9.982], [9.767, 7.527, 14.066], [8.072, 8.752, 7.884], [0.795, 7.791, 11.091], [10.188, 6.797, 10.463], [1.938, 3.24, 6.933], [7.257, 10.477, 9.654], [9.499, 8.987, 16.367], [9.412, 5.428, 9.953], [1.843, 8.073, 8.407], [3.144, 2.26, 6.453], [7.313, 5.37, 12.233], [1.388, 6.0, 6.408], [6.258, 2.117, 10.595], [4.971, 0.527, 5.701], [1.758, 6.983, 12.141], [1.742, 9.541, 5.509], [10.325, 4.114, 10.11], [8.966, 5.626, 8.402], [8.061, 5.227, 10.798], [6.71, 10.148, 15.52], [0.643, 9.047, 7.866], [0.4, 2.81, 6.629], [5.295, 10.323, 12.814], [2.182, 4.626, 6.17], [2.587, 4.712, 11.11], [6.108, 4.33, 12.383], [7.006, 9.18, 5.456], [5.868, 2.868, 6.145], [1.496, 6.551, 7.939], [10.315, 5.756, 6.11], [3.08, 6.11, 11.82], [6.206, 8.146, 9.833], [8.16, 8.385, 6.289], [7.404, 0.986, 10.922], [4.007, 0.748, 12.558], [10.125, 0.452, 6.238], [8.85, 5.644, 6.779], [1.952, 0.364, 16.267], [0.329, 9.528, 6.328], [1.954, 8.182, 9.974], [4.987, 1.571, 8.204], [6.741, 0.361, 12.295], [1.626, 2.253, 10.845], [9.874, 1.693, 7.21], [0.381, 9.186, 11.74], [4.264, 6.746, 10.913], [2.157, 7.042, 5.431], [5.024, 8.871, 12.175], [5.59, 7.648, 11.247], [0.06, 4.506, 15.168], [7.36, 1.047, 15.965], [5.635, 9.435, 7.621], [4.702, 1.822, 6.612], [6.578, 3.609, 8.507], [3.113, 8.473, 7.483], [9.282, 8.882, 14.74], [10.284, 10.155, 14.387], [1.97, 3.516, 8.518], [2.438, 3.435, 10.056], [10.328, 1.296, 8.695], [8.047, 4.34, 6.315], [5.493, 2.66, 9.294], [7.188, 3.207, 7.037], [5.518, 9.542, 6.007], [3.557, 2.096, 21.882], [0.056, 0.626, 23.275], [1.885, 7.157, 18.476], [7.052, 2.096, 21.886], [5.302, 4.583, 23.652], [5.308, 7.024, 23.702], [3.362, 8.718, 17.86], [5.308, 9.833, 23.648], [5.371, 10.346, 14.506], [7.258, 0.834, 18.662], [6.965, 3.246, 17.996], [3.568, 10.007, 19.529], [3.676, 5.858, 13.314], [10.498, 4.676, 19.511], [0.054, 4.624, 21.695], [0.051, 7.347, 21.889], [0.062, 9.875, 21.69], [4.627, 7.609, 15.892], [1.809, 9.83, 23.646], [8.423, 1.904, 17.445], [3.554, 4.624, 21.696], [3.361, 4.549, 19.598], [0.055, 2.098, 21.888], [7.241, 4.63, 19.543], [1.95, 8.718, 20.079], [3.555, 7.345, 21.892], [8.803, 4.583, 23.65], [6.184, 5.819, 18.436], [7.059, 7.343, 21.883], [3.827, 9.645, 16.084], [9.106, 7.308, 17.822], [9.942, 0.621, 18.055], [1.809, 1.772, 23.698], [3.558, 0.626, 23.273], [5.414, 2.054, 18.614], [8.801, 7.028, 23.709], [2.737, 3.207, 14.159], [3.693, 6.169, 18.406], [8.87, 3.416, 20.086], [3.561, 9.87, 21.691], [7.055, 5.877, 23.279], [8.803, 3.213, 22.177], [5.325, 3.583, 20.061], [8.878, 9.105, 20.063], [1.731, 5.916, 19.994], [9.898, 1.946, 15.843], [7.054, 0.628, 23.277], [8.804, 8.463, 22.174], [5.202, 8.54, 19.823], [1.802, 4.58, 23.65], [8.809, 9.836, 23.642], [0.348, 5.984, 17.906], [5.326, 7.447, 17.84], [1.804, 8.461, 22.174], [9.692, 3.615, 17.694], [1.942, 0.693, 19.132], [8.803, 5.965, 19.458], [5.303, 1.776, 23.705], [5.304, 3.215, 22.177], [5.308, 8.461, 22.175], [1.799, 7.022, 23.704], [7.055, 9.873, 21.694], [0.05, 5.876, 23.28], [6.981, 9.652, 19.595], [1.686, 3.441, 19.986], [1.806, 3.214, 22.175], [3.552, 5.875, 23.282], [7.282, 8.161, 18.257], [8.803, 1.776, 23.704], [7.056, 4.621, 21.695], [0.231, 9.981, 19.552], [7.682, 9.231, 14.603], [4.337, 3.156, 12.61], [1.629, 10.492, 12.981], [8.878, 1.551, 11.177], [3.331, 7.088, 14.665], [10.267, 2.285, 10.209], [6.666, 6.886, 12.159], [0.099, 0.121, 16.251], [2.263, 6.137, 15.788], [8.508, 6.308, 16.314], [5.166, 0.654, 20.001], [5.855, 9.538, 16.767], [0.311, 8.486, 18.29], [2.459, 1.742, 17.58], [3.688, 3.095, 18.2], [1.598, 3.227, 16.721], [2.832, 8.906, 14.443], [9.262, 5.889, 14.725], [8.326, 5.12, 13.439], [2.08, 4.466, 15.192], [4.136, 0.732, 17.561]]}, "structure_after_r2SCAN": {"cell_angstrom": [10.5, 10.5, 29.0], "elements": "Si O O O O Si Si O O O Si O Si O O Si Si O Si Si O O O O O O O Si O O Si O O O O O O O Si O Si Si O O Si O Si O O O O Si O O O O Si O O O Si O O Si O O Si O O Si Si Si O Hf Hf O O O O O O O O Hf O Hf O O O O O Hf O Hf O Hf O O O O O Hf Hf O O Hf Hf O O O O O Hf Hf O O O O Hf Hf O O O O Hf Hf O O O O Hf Hf O O Hf Hf O Hf Hf O O O Hf O Pr Pr O Ga Ga O Ga O O O O O Ga O O O Ga O Ga O", "tags": "00000101101101110010101010110010110000110110010101101101111000011010010022122212111111222121212112212111221211122211112212211211122222211221221111111111111111111111", "positions_angstrom": [[2.89, 8.423, 5.866], [7.888, 6.806, 6.214], [8.286, 2.009, 7.192], [9.665, 8.575, 5.718], [4.387, 8.602, 5.291], [0.265, 3.327, 16.194], [6.776, 9.222, 8.747], [4.118, 3.208, 9.977], [10.068, 7.489, 14.019], [8.072, 8.752, 7.884], [0.8, 7.763, 11.07], [10.188, 6.766, 10.472], [1.938, 3.24, 6.933], [7.248, 10.502, 9.614], [9.674, 8.957, 16.285], [9.416, 5.405, 9.941], [1.843, 8.073, 8.407], [3.144, 2.26, 6.453], [7.413, 5.331, 12.235], [1.388, 6.0, 6.408], [6.241, 2.107, 10.604], [4.971, 0.527, 5.701], [1.782, 6.973, 12.121], [1.742, 9.541, 5.509], [10.359, 4.113, 10.112], [8.966, 5.626, 8.402], [8.043, 5.172, 10.746], [6.96, 10.056, 15.42], [0.643, 9.047, 7.866], [0.4, 2.81, 6.629], [5.414, 10.286, 12.779], [2.182, 4.626, 6.17], [2.602, 4.665, 11.14], [6.255, 4.279, 12.542], [7.006, 9.18, 5.456], [5.868, 2.868, 6.145], [1.496, 6.551, 7.939], [10.315, 5.756, 6.11], [3.082, 6.073, 11.827], [6.228, 8.131, 9.835], [8.16, 8.385, 6.289], [7.431, 0.997, 10.88], [4.137, 0.736, 12.555], [10.125, 0.452, 6.238], [8.85, 5.644, 6.779], [2.21, 0.318, 16.154], [0.329, 9.528, 6.328], [1.979, 8.153, 9.972], [4.987, 1.571, 8.204], [6.841, 0.318, 12.25], [1.664, 2.218, 10.833], [9.874, 1.693, 7.21], [0.395, 9.167, 11.688], [4.307, 6.689, 10.96], [2.157, 7.042, 5.431], [5.085, 8.834, 12.169], [5.644, 7.599, 11.248], [0.383, 4.484, 15.05], [7.624, 0.953, 15.836], [5.635, 9.435, 7.621], [4.702, 1.822, 6.612], [6.578, 3.609, 8.507], [3.113, 8.473, 7.483], [9.507, 8.832, 14.657], [10.508, 10.11, 14.315], [1.97, 3.516, 8.518], [2.451, 3.415, 10.048], [10.328, 1.296, 8.695], [8.047, 4.34, 6.315], [5.503, 2.657, 9.286], [7.188, 3.207, 7.037], [5.518, 9.542, 6.007], [3.856, 1.957, 21.707], [0.355, 0.487, 23.1], [2.182, 6.964, 18.115], [7.351, 1.956, 21.712], [5.6, 4.444, 23.477], [5.606, 6.885, 23.528], [3.64, 8.598, 17.692], [5.607, 9.694, 23.474], [5.579, 10.273, 14.455], [7.575, 0.743, 18.553], [7.22, 3.124, 17.818], [3.846, 9.848, 19.374], [3.64, 5.769, 13.332], [10.779, 4.548, 19.318], [0.352, 4.485, 21.52], [0.35, 7.208, 21.715], [0.36, 9.736, 21.516], [4.941, 7.55, 15.723], [2.108, 9.691, 23.471], [8.694, 1.811, 17.307], [3.853, 4.485, 21.522], [3.65, 4.432, 19.438], [0.353, 1.959, 21.714], [7.538, 4.499, 19.359], [2.24, 8.584, 19.915], [3.854, 7.206, 21.718], [9.101, 4.444, 23.476], [6.514, 5.691, 18.25], [7.358, 7.204, 21.709], [4.084, 9.607, 15.979], [9.392, 7.221, 17.705], [10.247, 0.545, 17.936], [2.108, 1.632, 23.524], [3.856, 0.486, 23.099], [5.7, 1.921, 18.461], [9.099, 6.889, 23.535], [3.135, 3.173, 14.358], [4.048, 6.077, 18.31], [9.162, 3.257, 19.908], [3.86, 9.731, 21.517], [7.354, 5.738, 23.104], [9.102, 3.074, 22.002], [5.623, 3.444, 19.898], [9.186, 8.954, 19.863], [2.008, 5.763, 19.702], [10.18, 1.898, 15.706], [7.352, 0.489, 23.103], [9.103, 8.324, 22.0], [5.491, 8.41, 19.662], [2.101, 4.441, 23.476], [9.107, 9.697, 23.468], [0.56, 5.856, 17.706], [5.633, 7.324, 17.681], [2.103, 8.322, 22.0], [9.864, 3.578, 17.515], [2.238, 0.567, 18.999], [9.103, 5.836, 19.334], [5.601, 1.637, 23.53], [5.602, 3.076, 22.002], [5.606, 8.322, 22.001], [2.097, 6.883, 23.53], [7.354, 9.734, 21.519], [0.349, 5.737, 23.106], [7.267, 9.536, 19.419], [1.984, 3.302, 19.838], [2.104, 3.074, 22.0], [3.85, 5.736, 23.107], [7.557, 8.025, 18.13], [9.101, 1.637, 23.529], [7.355, 4.482, 21.521], [0.546, 9.825, 19.38], [7.905, 9.143, 14.47], [4.429, 3.14, 12.547], [1.822, 10.343, 12.889], [8.878, 1.599, 11.131], [3.546, 7.062, 14.642], [10.297, 2.287, 10.199], [6.719, 6.834, 12.158], [0.358, 0.064, 16.15], [2.55, 6.16, 15.931], [8.749, 6.244, 16.198], [5.458, 0.504, 19.83], [6.14, 9.455, 16.699], [0.663, 8.372, 18.061], [2.713, 1.677, 17.474], [3.982, 3.002, 18.035], [1.796, 3.209, 16.742], [3.006, 8.844, 14.39], [9.526, 5.844, 14.62], [8.578, 5.148, 13.31], [2.391, 4.474, 15.262], [4.393, 0.645, 17.41]]}, "notes_on_the_results": {"known_limit": "Where our DFT code holds a lanthanide's 4f shell in the core, it uses pslibrary's PAW files with an added f projector. That projector was set by agreement with VASP, so a repeat in VASP isn't wholly independent. "}, "run_times": ["melt and quench of 2 cells with the learned potential PET-MAD, 64 runs (164 atoms): 2,189 to 5,315 s each on 4 vCPUs (AMD EPYC, Intel Xeon).", "r²SCAN relaxation in our DFT code, 127 runs (164 atoms): 112 to 1,288 s each on 16 vCPUs (AMD EPYC, Intel Xeon).", "HSE06 single point in our DFT code, 4 runs (164 atoms): 423 to 804 s each on 16 vCPUs (AMD EPYC, Intel Xeon).", "r²SCAN relaxation in our DFT code (164 atoms): 599 s on 16 vCPUs (AMD EPYC)."]}